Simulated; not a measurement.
{"formula": "Mg6NiCoO8", "space_group": "P4/mmm", "property": "magnetic ordering temperature, exchange couplings and magnons", "method": {"name": "r²SCAN linear response, with a classical Monte Carlo", "program": "The DFT code and UppASD 6.0.2", "known_error": "On insulators it came within a fifth of the measured ordering temperature for 10 of 16 in our first test, but within a quarter for only 3 of 11 in a second, where it gave 0.5 to 5 times the measured one."}, "notes": ["The spins are turned slightly, with all the electrons free to relax, and the energy is mapped on E = −Σ J e·e over pairs of unit vectors, so a positive J favours parallel spins.", "The magnons are from linear spin-wave theory without anisotropy.", "The response is on a k-mesh of 64 points, with 332 empty bands and a smearing of 0.05 eV.", "The response leaves out the U with which the crystal was relaxed.", "The Curie–Weiss temperature is much rougher than an ordering temperature, and can have the wrong sign where couplings compete.", "A coupling's neighbours are the number of such pairs that an atom of its first site has, on average.", "For Cr, Mn, Fe and Ni, r²SCAN's couplings are about 1.1 to 1.7 times too strong (judging by Alaei et al., arXiv:2504.15764). Classical spins order too low, which partly hides that in the temperature.", "The remaining notes are on the crystal's structure and ground state.", "In our tests on oxides, the gap in r²SCAN with a U missed measured ones by 0.5 eV on average, and was about as often too wide as too narrow.", "r²SCAN+U can choose the wrong magnetic order, or give one to a crystal that really has none."], "structure": {"cell": {"a": 4.206, "c": 8.416}, "sites": [["Mg", "1a", 0, 0, 0], ["Mg", "1b", 0, 0, 0.5], ["Mg", "4i", 0, 0.5, 0.2488], ["Ni", "1c", 0.5, 0.5, 0], ["Co", "1d", 0.5, 0.5, 0.5], ["O", "2e", 0, 0.5, 0.5], ["O", "2f", 0, 0.5, 0], ["O", "2g", 0, 0, 0.2501], ["O", "2h", 0.5, 0.5, 0.2476]], "relaxed_in": "r²SCAN+U (U = 2.4 eV on Ni and 2.3 eV on Co)", "starting_structure": "a calculated one from the Materials Project"}, "values": {"neel_temperature_K": 413, "mean_field_temperature_K": 579, "curie_weiss_temperature_K": -515, "model_keeps_the_order": true, "magnon_bandwidth_meV": 187, "fastest_magnon_speed_km_per_s": 44, "mean_spins_with_what_they_induce_μB": {"Ni": 1.81, "Co": 2.84}, "chief_couplings": [{"pair": "Ni–Ni", "distance_Å": 4.21, "neighbours": 4, "spins": "opposed", "J_meV": -29.4}, {"pair": "Ni–Ni", "distance_Å": 5.95, "neighbours": 4, "spins": "parallel", "J_meV": -0.6}, {"pair": "Co–Co", "distance_Å": 4.21, "neighbours": 4, "spins": "opposed", "J_meV": -19.9}, {"pair": "Ni–Co", "distance_Å": 4.21, "neighbours": 2, "spins": "opposed", "J_meV": -23.7}, {"pair": "Ni–Co", "distance_Å": 5.95, "neighbours": 8, "spins": "parallel", "J_meV": -0.26}]}, "ground_state": {"method": "r²SCAN+U", "program": "dft", "energy_above_hull_meV_per_atom": 0, "magnetic_order": "antiferromagnetic"}, "notes_on_the_results": {"notes": ["In this calculation it is an insulator.", "All of one atom's couplings add up to: Ni +165, Co +127 meV. In such a sum each counts as positive where it favours this order. The model fades them out between 7 and 14 Å, and each sum is of the faded ones, though the chief couplings are given whole. In the model, parallel spins lie 146 meV per spin above this order, with the structure held.", "In the model this order is stable against every small turn, so no spiral, canting or other order lies lower.", "With the same couplings, quantum spins that all had one S would have mean-field and Curie–Weiss temperatures (S + 1)/S times as large as these classical ones. But the model's moments differ in size, and if the real spins do too, no such factor holds."]}, "run_times": {"this_property": ["r²SCAN single point (32 atoms, 60 k-points, spin-polarised, light settings): 20 s on 16 vCPUs (Intel Xeon).", "r²SCAN single point with exchange couplings (32 atoms, 64 k-points, spin-polarised): 6.0 min on 16 vCPUs (AMD EPYC).", "UppASD, classical Heisenberg Monte Carlo temperature scan with the model's ground state and spin waves (4 spins and 340 couplings per cell, supercells of some thousands of spins): 19 s on 16 vCPUs (AMD EPYC).", "Together these used 1.8 vCPU-hours."]}}